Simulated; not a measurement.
{"material": "amorphous Ge₀.₉Zr₀.₁O₂ on 4H-SiC", "family": "amorphous insulators on GaN and silicon carbide", "design": {"channel": "4H-SiC", "host": "Ge", "guest": "Zr", "share": 0.1, "nitrogen": 0}, "what": "band alignment of amorphous Ge₀.₉Zr₀.₁O₂ on 4H-SiC(0001)", "method": "The line-up is the mean of 10 stacks in r²SCAN, and the insulator's edges are the median of 6 vibrating cells in dielectric-dependent PBE0. All were quenched with the learned potential PET-MAD. The channel's edges are HSE06's, with spin–orbit coupling. The code is our DFT code, but for the channel's lattice and spin–orbit shift and the permittivity, which are VASP's. The interfaces are abrupt, with no interlayer. A stack has a gap if r²SCAN gives it over 0.3 eV at its one k-point. The others are averaged in, and the barriers are unsound if they are the majority. The optical permittivity is from r²SCAN in VASP.", "check_against_measurements": {"summary": "Barriers for holes were compared with 18 photoemission values from three groups, mostly of simple oxides on GaN. A change of insulator within one group's values was 0.63 eV off, against 1.03 eV for predicting no change, but among the metal oxides alone it was hardly better than predicting no change. Barriers for electrons failed the same check (1.6 eV off, no better than no change), and oxynitrides, the interface's own dipole and the other properties are unchecked.", "properties": {"barrier for holes": {"bar": "missed, with an error in a change of 0.63 eV, where 0.5 was allowed and predicting no change gives 1.03", "least_change_taken_as_resolved": "0.65 eV"}}, "failed": {"barrier for electrons": "an error in a change of 1.63 eV, against a bar of 0.50 and 1.60 for predicting no change"}}, "known_limit": "Against 12 measured cases on GaN and SiC, ten of this method's conduction edges were within about 0.8 eV, as often high as low. MgO's was about 3 eV too low, and that of an oxide of Al and Ti 1.5 eV too high. So a change in the barrier for electrons between insulators was no better than predicting none.", "caveats": ["By our own rule, a cell is partly crystallised if its cations' strongest Bragg peak is over half a perfect crystal's. Glassy ones have 0.15 to 0.4 of it, and some lie between.", "The hybrid's gaps of these glasses can miss those of real films by about 2 eV either way. Silica's is 9.9 eV against a measured 8.9 (Afanas'ev and Stesmans, 2000), and MgO's barriers on GaN are 2.3 eV for holes and 0.1 for electrons, against a measured 1.2 and 2.8 (Supardan and colleagues, 2019)."], "percent_of_stacks_with_a_gap": 90.0, "channel_gap_ev": 3.137, "values": {"electron_barrier_ev": 0.234, "hole_barrier_ev": 3.153, "insulator_gap_ev": 6.524, "density_g_cm3": 3.614, "optical_permittivity": 2.65}, "standard_errors_of_sampling": {"electron_barrier_ev": 0.097, "hole_barrier_ev": 0.136, "insulator_gap_ev": 0.143, "density_g_cm3": 0.071, "optical_permittivity": 0.043}, "partly_crystallised_but_counted_with_the_rest": {"stacks": "0 of 10", "cells_of_the_glass": "0 of 6"}, "definitions": "The barrier for holes is the channel's valence edge less the insulator's, and that for electrons is the insulator's conduction edge less the channel's. By our own rule, the glass's valence edge passes over one filled level for every 20 anions, which in oxides usually puts it 0.2 to 0.7 eV under the highest, and with nitrogen can put it further. Its conduction edge passes over up to as many empty levels that are spread over fewer than ten atoms.", "run_times": ["r²SCAN and HSE06 on the channel's crystal in our DFT code (8 atoms): 8 s on 16 vCPUs (Intel Xeon).", "melt, quench and vibrations of the glass with PET-MAD, 6 runs (114 atoms): 2,086 to 2,244 s each on 4 vCPUs (AMD EPYC).", "r²SCAN relaxation of the glass in our DFT code, 6 runs (114 atoms): 181 to 609 s each on 16 vCPUs (AMD EPYC, Intel Xeon).", "levels of the glass in our DFT code, once with HSE06 and twice with dielectric-dependent PBE0, 6 runs (114 atoms): 412 to 1,887 s each on 16 vCPUs (AMD EPYC, Intel Xeon).", "melt and quench of the insulator on the channel with PET-MAD, 10 runs (285 atoms): 617 to 4,055 s each on 16 vCPUs (AMD EPYC, Intel Xeon).", "r²SCAN relaxation of the stack in our DFT code, 10 runs (381 atoms): 232 to 608 s each on 16 vCPUs (Intel Xeon)."]}